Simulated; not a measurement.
{"formula": "Mg2ZnP2", "space_group": "P3m1", "property": "point defect", "of": {"defect": "Zn vacancy"}, "method": {"name": "r²SCAN supercell at one k-point, searched from several starting structures in PBEsol, corrected for its size, and set against HSE06's band edges", "program": "VASP 6.6.1, with our DFT code for the band edges and the permittivity, and pydefect 0.10.1 for the correction"}, "notes": ["Charges from +4 to −2 were calculated, in a supercell of 50 atoms whose images lie 9.6 Å apart. There, at one mean-value k-point, away from Γ, VASP relaxed 26 defect structures with PBEsol, and then, with r²SCAN, the best at each charge that the defect held. A relaxation stops, often at its first step in the second functional, once it is predicted to gain under 4 meV more in the first or 8 meV in the second, and that gain is counted. One that runs out of steps may have up to 50 meV left. The size correction (after Kumagai and Oba) uses a static permittivity of 22 to 26 by axis.", "The remaining notes are on the crystal's structure and ground state.", "The gap in r²SCAN is typically 20 to 30% too narrow, by our tests."], "caution": "Some of these results are doubtful; see the notes after them.", "values": {"host_band_gap_eV": 1.65, "stable_charges": [4, 2, -2], "further_charges_may_be_stable": true, "transition_levels": [{"charges": "+4/+2", "above_valence_band_eV": 0.03, "below_conduction_band_eV": 1.62}, {"charges": "+2/-2", "above_valence_band_eV": 0.07, "below_conduction_band_eV": 1.58}], "formation_energy_with_fermi_level_at_valence_band_top_eV": {"+4": 1.98, "+3": 2.2, "+2": 2.04, "+1": 2.96, "-2": 2.31}, "formation_energy_with_fermi_level_in_mid_gap_eV": 0.66, "growth_for_these_energies": {"favours_the_defect": "most", "chemical_potentials_from_elements_at_0_K_eV": {"Zn": -0.3}, "in_equilibrium_with": ["the phases into which the crystal would decompose, in its place", "solid Mg₃P₂ from the Materials Project", "solid MgZn₂P₂ (structure by analogy)", "solid ZnP₂ from the Materials Project"]}, "opposite_growth": {"chemical_potentials_from_elements_at_0_K_eV": {"Zn": 0.0}, "in_equilibrium_with": ["the phases into which the crystal would decompose, in its place", "elemental Zn"], "adds_to_formation_energy_eV": 0.3}, "capture_of_a_carrier": {"charge_before": 4, "captures": "electron", "zero_phonon_line_eV": 1.43, "relaxation_energy_eV": 0.35, "mean_phonon_energy_meV": 28, "huang_rhys_factor": 12.4, "classical_barrier_to_nonradiative_capture_eV": 0.83, "emission_peak_if_radiative_eV": 1.08, "emission_width_at_300_K_eV": 0.33}}, "structure": {"cell": {"a": 4.015, "c": 6.551}, "sites": [["Mg", "1a", 0, 0, 0], ["Mg", "1b", "1/3", "2/3", 0.3596], ["Zn", "1c", "2/3", "1/3", 0.7272], ["P", "1a", 0, 0, 0.6099], ["P", "1c", "2/3", "1/3", 0.1335]], "relaxed_in": "r²SCAN", "starting_structure": "a calculated one from the Materials Project"}, "ground_state": {"method": "r²SCAN", "program": "our DFT code", "energy_above_hull_meV_per_atom": 15, "magnetic_order": "none"}, "notes_on_the_results": {"notes": ["Aligned by the mean electrostatic potential, HSE06's valence-band top lies 0.27 eV below r²SCAN's, and its conduction-band bottom 0.02 eV above r²SCAN's, whose gap is 1.36 eV with the supercell's settings. Unless it is said below, a deep level stays put while those edges move, so its depth changes by that edge's shift.", "The level (+4/+2) takes more than one electron at once (negative U), and there the charge +3 lies 0.19 eV higher. The level (+2/−2) takes more than one electron at once (negative U), and there the charge +1 lies 0.85 eV higher, 0 lies 0.08 eV higher by a hydrogen-like estimate and −1 lies 0.03 eV higher by a hydrogen-like estimate.", "At a charge of −2, its 4 nearest P (at first 2.44 to 2.66 Å away) move about 0.15 Å outwards, and its 3 nearest Mg (at first 2.93 Å away) move about 0.25 Å inwards. At a charge of +2, one P atom nearby moves 2.1 Å, into the empty site, and then has 2 P at 2.22 to 2.25 Å and 3 Mg at 2.56 to 2.64 Å. At a charge of +4, one P atom nearby moves 2.5 Å, into the empty site, and then has 3 P at 2.21 to 2.26 Å.", "At a charge of 0 it or the atoms near it can rearrange, but the best such structure that was found misses being stable by 0.34 eV where it comes nearest: one P atom nearby moves 1.1 Å towards the site, and then has 1 P at 2.34 Å and 3 Mg at 2.38 to 2.51 Å, while one other P atom moves 0.7 Å towards the site.", "These energies put the crystal 15 meV per atom above its competing phases of other formulas, which is within the functional's error, so it is taken as level with them, which narrows the chemical potentials' range or fixes them.", "At a charge of +4 the defect can capture an electron from the conduction-band bottom, which frees 1.43 eV. The atoms then move, by 4.3 amu^½ Å in mass-weighted distance, and give 0.35 eV to phonons, so the emission peaks at 1.08 eV. Of that relaxation, 0.13 eV is the correction for the cell's size, mostly for the ions' polarisation beyond it. The motion and its forces are only those within the cell. By the forces that set off that motion, the phonons' mean energy is 28 meV, and so the Huang–Rhys factor is 12. That makes the band 0.23 eV wide at half its height in the cold, and 0.33 eV at 300 K. The two states' parabolas cross 0.83 eV up, which is the classical barrier to capture without light. Any error in HSE06's gap passes into these energies. This capture is at the level (+4/+3), 0.22 eV above the valence-band top and 1.43 eV below the conduction-band bottom. That isn't among the levels above, since the state at a charge of +3 misses being stable by 0.19 eV where it comes nearest. In that state, with one unpaired electron, one P atom nearby moves 2.6 Å, into the empty site, and then has 3 P at 2.22 to 2.27 Å. Stiff modes rule the phonons' mean energy, so the Huang–Rhys factor is a lower bound. In our tests in GaN, this method's emission peaks were 0.15 to 0.9 eV too low.", "At a charge of 0 or above, the vacancy's holes can bond the anions around it in many ways. So further starting structures brought those anions together, or moved one towards the empty site. The most promising new structures, if any, were also relaxed in r²SCAN, and count where it finds them clearly lower. A still lower one isn't ruled out. That near the valence-band top, and at so high a charge, (+4/+2) and (+2/−2) may not lie in the gap at all, given the error of the correction for the cell's size.", "With the Fermi level less than 0.50 eV below the conduction-band bottom its energy is below zero, so it would form until it had pushed the Fermi level back.", "The level (+4/+2) lies inside r²SCAN's own valence band, and would leave the gap if it moved with that edge to HSE06's. The level (+2/−2) lies inside r²SCAN's own valence band, and would leave the gap if it moved with that edge to HSE06's. At a charge of +2 and +4 it has in effect become P on Zn's site beside a vacancy of P. No barrier to that change was calculated, so a plain vacancy may persist, with other levels. Only the nearest neighbours are listed, so longer bonds may be left out."], "on_the_method": {"known_error": "This sort of defect wasn't checked systematically, but donors' levels deeper than 0.1 eV were 0.4 eV from measured ones on average, and anion vacancies' 0.6 eV; formation energies were 0.5 eV off for Schottky and Frenkel pairs, nearly all in halides, and a like calculation of neutral oxygen vacancies was 0.8 eV off."}}, "run_times": {"this_property": ["Our DFT code, r²SCAN single point (5 atoms, 144 k-points): 5 s on 4 vCPUs (AMD EPYC).", "Our DFT code, HSE06 single point with band energies (5 atoms, 196 k-points, bands at 3 k-points): 33 s on 16 vCPUs (AMD EPYC).", "Our DFT code, r²SCAN single point with band energies (5 atoms, 243 k-points, bands at 4 k-points): 6 s on 4 vCPUs (AMD EPYC).", "Our DFT code, r²SCAN DFPT Γ-point phonons, permittivity and Born charges with their ground state (5 atoms, 196 k-points, 600-point k-mesh for the density and further k-points of its own for the field's response): 52 s on 4 vCPUs (AMD EPYC 9R45).", "pydefect, finite-size charge corrections, 27 runs: 2 to 4 s each on 4 vCPUs (AMD EPYC), summing to 75 s.", "Its runs, timed or not, include those on the perfect crystal, and any on an element, but not those behind its hull of competing phases."]}}